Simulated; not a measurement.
{"film": "amorphous Ga₂O₃", "defect": "an oxygen vacancy", "method": "Plane-wave PAW DFT in VASP 6.6.1, with the potentials In_d, Ga_d_GW, Zn, O and H, at 450 eV, in a periodic amorphous cell of about 72 metal atoms, made self-consistent at the one k-point (¼, ¼, ¼). Each run begins with a rough one in PBEsol, which in a charged cell gives a BRMIX warning, as it starts from neutral atoms. Every run is a single point at a structure that r²SCAN relaxed in our DFT code, in a cell that a learned potential had quenched. A defect's structure is a minimum from a search about one site. It needn't be the lowest there, nor its charge the stable one. The cell has one defect for about 100 O, and a uniform background cancels any charge. Its O are matched to the perfect film's by the least movement, which also names any vacant site, and a distance from the defect is from the nearest of that site and its H. The O K edge is the absorption of X-rays by one O's 1s electron, in the dipole approximation, as the mean of three polarisations. The cell is made self-consistent, without spin, with a whole 1s electron or half of one taken from that O and from the cell, in the meta-GGA r²SCAN or LAK. With that density held, the empty levels are found at four special k-points. A line's energy is its level, plus the cost in total energy of the whole hole in the same functional, plus one constant for each method, which puts crystalline ZnO's highest peak at 537.6 eV, the median of seven published spectra, which span 1.1 eV. Lines are Gaussians, 1 eV wide at half height, and there are no vibrations or excitations of a second electron. Everything is for 528 to 548 eV. The edge is where the cross-section first reaches 0.25 Mb, the mean energy is weighted by it, and a peak is a maximum that stands out by 3% of the highest. An initial-state shift is the depth of r²SCAN's 1s level with no hole, less the mean in the perfect cell. For that, the levels of the half of the atoms that lie furthest from the defect are aligned with the perfect cell's. The O is the hydroxyl's, or at a vacancy the one within 4 Å whose level the vacancy changes most, up or down. It's compared with the O at the same site of the perfect film. A film's spectrum would be the mean over all its O. The initial-state shifts aren't corrected for the charged defect's periodic images or background. In, Ga and Zn count as bonded to O within 2.65, 2.35 and 2.5 Å, and to H within 2.45, 2.2 and 2.25, and H to O within 1.3.", "film's_making": "The film is modelled by 8 cubic, periodic and stoichiometric cells of 180 atoms, with no surface and no hydrogen of their own. A learned potential cooled each from a melt, at 10 K/ps from 1,900 to 700 K, at no pressure. r²SCAN relaxed the cells to zero pressure, though a cube keeps a shear stress of about 1 GPa, and aged them: it put a vacancy (neutral, and +2) or a proton at each O, or a hydride beside each metal atom, relaxed, undid that and relaxed again, and kept any form that was over 0.04 eV lower with no O–O or metal–metal bond. A wider search can still find lower ones. A sputtered or ALD film isn't made so, and its structure may differ.", "known_errors": "At three sites in r²SCAN with a whole hole, a 3×3×3 mesh in place of the four k-points changed the cross-section by 1% on average, and moved the edge and peaks by at most 0.1 eV, though a faint peak can come or go. No larger cell was tried, and no second code has repeated a spectrum.", "lab_check": "Six measured peaks of crystalline β-Ga₂O₃, In₂O₃ and Mg(OH)₂ were compared with our nearest ones. On the scale that we had fixed beforehand, from the highest peaks of ZnO and MgO, r²SCAN's with a whole hole were 1.0 eV off on average, or 30% of the peaks' spacing, which misses our bar of 15%. That matched different peaks of MgO, so after seeing the spectra we set the scale here on ZnO alone. On it the miss is 0.5 eV (15%) with a whole hole in either functional, which is no fresh test. Half a hole does as well on the oxides, but gives no separate first peak in the hydroxide. The heights weren't checked, and we found no measured spectrum of a film like these or of a defect.", "series": "O K edges: oxygen vacancies in amorphous Ga₂O₃", "cell": {"name": "cell 1, site 80", "atoms_with_no_defect": "Ga72 O108", "side_Å": 12.95, "film's_density_g/cm³": 5.26}, "charge": "+2", "metals_about_the_vacant_site_in_the_perfect_film": "Ga3", "atoms_within_4_Å_of_the_defect_or_described_below,_by_their_numbers_in_this_cell,_xyz_in_Å": "the vacant site: 0.00 0.00 0.00; O 163: -1.22 0.85 -0.24; Ga 5: -0.17 1.44 1.24; Ga 65: 1.19 -1.58 -0.35; O 146: -0.69 -1.92 -0.31; O 135: 0.51 -0.10 2.04; Ga 45: -1.91 -0.75 0.50; O 109: 2.20 -0.06 -0.95; Ga 71: 1.64 1.74 -1.17; O 169: 1.33 2.32 0.55; Ga 18: -1.44 1.35 -2.12; O 81: 0.30 1.87 -2.40; O 119: -2.33 -0.16 2.22; O 95: 1.86 -2.48 1.12; O 167: -1.22 -0.13 -3.29; O 103: -1.47 2.40 2.11; O 124: 1.83 -2.73 -1.64; O 110: -3.65 -1.04 -0.14; Ga 19: -0.07 -0.29 3.80; Ga 39: 2.21 -1.66 2.75; Ga 54: -1.23 -3.58 -1.17", "about_this_form": ["A wider search in r²SCAN has since found a lower form at this site and charge."], "O": "atom 146", "is": "the most changed O within 4 Å", "neighbours_(and_how_many_O_each_metal_has)": "Ga at 1.87 Å (4 O), Ga at 1.91 Å (4 O), Ga at 1.94 Å (4 O)", "from_the_defect_Å": 2.06, "in_the_perfect_film": "Ga at 1.86 Å (4 O), Ga at 1.87 Å (4 O), Ga at 1.89 Å (5 O)", "moved_from_there_Å": 0.57, "initial-state_shift_in_r²SCAN_eV": 0.93, "of_which_the_change_from_the_perfect_film_eV": 0.67, "absorption_in_the_perfect_film": {"cross-section_in_Mb_at_every_0.5_eV_from_528_eV": {"r²SCAN, whole hole": "0.00 0.00 0.00 0.00 0.00 0.00 0.00 0.00 0.02 0.06 0.16 0.45 0.86 1.09 1.12 1.10 1.14 1.09 1.01 0.92 0.80 0.75 0.67 0.62 0.65 0.59 0.52 0.47 0.43 0.42 0.36 0.32 0.29 0.27 0.28 0.33 0.39 0.41 0.44 0.47 0.46", "r²SCAN, half a hole": "0.00 0.00 0.00 0.00 0.00 0.00 0.00 0.01 0.03 0.08 0.18 0.35 0.53 0.73 0.87 0.94 1.10 1.31 1.34 1.16 1.03 0.93 0.84 0.89 0.91 0.82 0.70 0.61 0.60 0.57 0.48 0.40 0.34 0.31 0.34 0.41 0.44 0.46 0.51 0.53 0.47", "LAK, whole hole": "0.00 0.00 0.00 0.00 0.00 0.00 0.00 0.00 0.02 0.06 0.17 0.47 0.86 1.09 1.17 1.18 1.14 1.03 0.93 0.83 0.75 0.71 0.62 0.58 0.60 0.54 0.48 0.45 0.43 0.42 0.37 0.32 0.29 0.27 0.28 0.32 0.37 0.40 0.43 0.45 0.43"}, "peaks_in_eV_(and_Mb)": {"r²SCAN, whole hole": "536.0 (1.14)", "r²SCAN, half a hole": "536.8 (1.36), 539.8 (0.92), 547.3 (0.53)", "LAK, whole hole": "535.5 (1.18)"}, "edge_eV": {"r²SCAN, whole hole": 533.2, "r²SCAN, half a hole": 533.22, "LAK, whole hole": 533.17}, "mean_energy_eV": {"r²SCAN, whole hole": 538.99, "r²SCAN, half a hole": 539.46, "LAK, whole hole": 538.93}}, "absorption_with_the_defect": {"cross-section_in_Mb_at_every_0.5_eV_from_528_eV": {"r²SCAN, whole hole": "0.00 0.00 0.00 0.00 0.00 0.00 0.00 0.01 0.05 0.14 0.39 0.94 1.31 1.23 1.09 0.89 0.77 0.79 0.84 0.86 0.81 0.73 0.69 0.68 0.62 0.55 0.52 0.46 0.42 0.39 0.36 0.33 0.29 0.27 0.29 0.34 0.38 0.39 0.40 0.40 0.38", "r²SCAN, half a hole": "0.00 0.00 0.00 0.00 0.00 0.00 0.00 0.01 0.06 0.14 0.30 0.62 0.91 1.09 1.21 1.14 1.03 0.93 0.95 1.00 0.95 0.89 0.89 0.90 0.84 0.78 0.70 0.64 0.61 0.54 0.49 0.41 0.34 0.33 0.38 0.42 0.42 0.43 0.46 0.45 0.42", "LAK, whole hole": "0.00 0.00 0.00 0.00 0.00 0.00 0.00 0.01 0.07 0.16 0.45 1.02 1.30 1.18 1.04 0.86 0.79 0.82 0.83 0.82 0.75 0.66 0.63 0.64 0.58 0.51 0.49 0.44 0.40 0.38 0.36 0.34 0.30 0.27 0.29 0.34 0.38 0.38 0.39 0.39 0.37"}, "peaks_in_eV_(and_Mb)": {"r²SCAN, whole hole": "534.1 (1.32), 537.4 (0.86)", "r²SCAN, half a hole": "535.0 (1.21), 537.5 (1.00), 547.1 (0.46)", "LAK, whole hole": "534.0 (1.30), 537.2 (0.84)"}, "edge_eV": {"r²SCAN, whole hole": 532.79, "r²SCAN, half a hole": 532.89, "LAK, whole hole": 532.73}, "mean_energy_eV": {"r²SCAN, whole hole": 538.66, "r²SCAN, half a hole": 539.11, "LAK, whole hole": 538.6}}, "change_from_the_perfect_film_eV": {"edge": {"r²SCAN, whole hole": -0.41, "r²SCAN, half a hole": -0.33, "LAK, whole hole": -0.44}, "mean energy": {"r²SCAN, whole hole": -0.32, "r²SCAN, half a hole": -0.35, "LAK, whole hole": -0.33}}, "run_times": ["r²SCAN ground state, with core levels and field gradients, in VASP, 2 runs (179 to 180 atoms): 483 to 492 s each on 16 vCPUs (AMD EPYC).", "r²SCAN single point with a core hole, and its absorption at that density, in VASP, 2 runs (179 to 180 atoms): 1,878 to 2,045 s each on 16 vCPUs (AMD EPYC).", "r²SCAN single point with half a core hole, and its absorption at that density, in VASP, 2 runs (179 to 180 atoms): 1,953 to 2,240 s each on 16 vCPUs (AMD EPYC, Intel Xeon).", "LAK single point with a core hole, and its absorption at that density, in VASP, 2 runs (179 to 180 atoms): 1,965 to 2,008 s each on 16 vCPUs (Intel Xeon).", "LAK ground state, with core levels and field gradients, in VASP, 2 runs (179 to 180 atoms): 524 to 582 s each on 16 vCPUs (Intel Xeon)."]}